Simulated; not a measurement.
{"what": "Modifying a surface, as before an etch: added H, on bare Cu(110)", "coverage": "8 H atoms in the cell, which is 11.2 per nm², or 1 for each (1×1) cell of the unreconstructed face", "series": "The coverage changes, through 1, 2, 4, 6, 8, 12 and 16 in the cell.", "method": "Plane-wave PAW DFT in our DFT code, with a smooth cutoff centred on 570 eV, a Γ-centred 3×5 mesh, a dipole correction, and Gaussian smearing of 0.2 eV, extrapolated to zero. Slabs and gases were relaxed in r²SCAN+rVV10. RPBE and rev-vdW-DF2 are single points on the r²SCAN+rVV10 structures and lattice, and of those only rev-vdW-DF2 has dispersion. The cell keeps the untreated lattice, so a modified layer can be strained. Energies have no zero-point, thermal or spin–orbit terms, and none is a barrier. Each slab's energy had a search for lower electronic states, spin-polarised ones included. Each gas is the lowest of a few shapes, in each functional's own lowest spin, which needn't be the measured ground state.", "starting_surface": "Cu₆₄, over 71.7 Å². The slab was cut from the bulk crystal, with 8 atomic layers. The lowest 3 are held at the bulk's places.", "search": "Basin hopping with short anneals, on the learned potentials PET-MAD-XS and PET-MAD-S (1.6), which have no spin, tried 13,469 structures, with the added atoms on the surface, in its bonds and beneath it. The lowest structures at a lower coverage (repeated at other sites) and with other added elements were also tried here, first on a learned potential. The surface's own atoms could move, but none was added or lost. A structure didn't count if a molecule had come off (but for a hydride that hydrogen bonds hold), if two like added atoms had bonded, if one lay among the held atoms, or if it stood over 6 Å above the starting top. DFT calculated 17 of them and relaxed 7, with PET-MAD-S choosing the optimiser's steps. DFT ranked them without spin, apart from the few that had a search for lower states. The lowest in this cell needn't be the real surface's form, nor one that it can reach.", "known_errors": "This kind's check against measurements passed for structures, and missed for energies and levels. In r²SCAN+rVV10, 25 bond lengths of adatoms on metals, Si and Ge were off by a mean 1.3% (0.03 Å), and the commonest site was right in all 30 layers, though for I on Ni(100) the lowest structure was a rebuilt one, and not the measured overlayer. It overbound H, O, Cl and I on metals by a mean 12% of the bond to the free atom (0.41 eV in 14 cases, against a mark of 8%), and by 28% in the four with a halogen. On those 14, rev-vdW-DF2 erred by 12% and RPBE by 5%. They take the lowest calculated coverage, which can be below the measured one. In r²SCAN+rVV10, eight changes of a work function, ionisation energy or electron affinity were off by a mean 38% (0.51 eV, against a mark of 25%), and 11 of 12 measured signs were right. The largest error was 87% (2.6 eV), for O on diamond, where the search found a rebuilt layer that the real surface needn't have. Against nine measured enthalpies of reactions among main-group gases, the bare electronic energies were off by a mean 2% (0.16 eV) in r²SCAN+rVV10, 8% in RPBE, 5% in rev-vdW-DF2 and 2% in HSE06. Against four of tungsten's fluorides, which also lack spin–orbit coupling, r²SCAN+rVV10 overbound by a mean 7% (0.9 eV). Removal energies haven't been checked against measurements, and aren't etch rates. They can jump by several eV between coverages, with how well the hole heals. Of about 1,600 whose remaining atoms another calculation also reached, a fifth were over 10% lower with the rest in its lowest known form. RPBE's removal energies can be far below the others'. In one test each on Si, TiN and HfO₂, relaxing the slabs in RPBE at its own volume raised them by 1, 5 and 19% (up to 0.65 eV), which closed under a fifth of that difference. A second search, twice as hard and from another seed, ended over 0.05 eV a cell above or below the first in 3 of 78 plain overlayers, and in 33 of 76 rebuilt layers. Those 33 differed by a median 3% of the mean reaction energy (0.04 eV), and four by over 10%. On the same structures and one k-point, VASP differed from our DFT code by a mean 0.7% in both 173 reaction energies (0.01 eV) and 100 removal energies (0.03 eV).", "lowest_structure_in_r²SCAN+rVV10": "The added atoms lie on the surface, and break none of its back bonds.", "reaction_energies_eV (negative is downhill)": [{"reaction": "1/2 H₂(g) → H(surface)", "mean_from_the_starting_surface": {"r²SCAN+rVV10": -0.31, "RPBE": -0.04, "rev-vdW-DF2": -0.17}, "methods_on_its_sign": "they agree", "mean_from_6_to_8_in_the_cell": {"r²SCAN+rVV10": -0.34, "RPBE": -0.07, "rev-vdW-DF2": -0.2}}, {"reaction": "H(g) → H(surface)", "mean_from_the_starting_surface": {"r²SCAN+rVV10": -2.65, "RPBE": -2.33, "rev-vdW-DF2": -2.6}, "methods_on_its_sign": "they agree"}], "taking_off_an_atom": {"about": "The energy to take one atom of the surface into the gas, alone or with ligands from within 5 Å. PET-MAD-S ranked up to 12 unlike atoms that have enough within that reach, mostly with only their own and the nearest others, and DFT relaxed what the easiest of those left behind. That had no further search, so each value is an upper bound on its reaction's energy in this cell. A lone atom was taken from a modified site. Bonds and moves are net changes, since a like atom can drop into the hole. Only these products were tried.", "from_this_surface": [{"leaves_as": "Cu(g)", "its_unpaired_electrons_in_r²SCAN+rVV10": 1, "energy_eV": {"r²SCAN+rVV10": 4.59, "RPBE": 3.43, "rev-vdW-DF2": 4.02}, "methods_on_the_sign": "they agree", "bonds_cut": {"Cu–Cu": 7, "Cu–H": 2}, "net_bonds_gained_by_the_rest": {"Cu–H": 4}, "atoms_tried": 2, "largest_move_of_the_rest_Å": 1.32}, {"leaves_as": "CuH(g)", "its_unpaired_electrons_in_r²SCAN+rVV10": 0, "energy_eV": {"r²SCAN+rVV10": 4.13, "RPBE": 2.74, "rev-vdW-DF2": 3.45}, "methods_on_the_sign": "they agree", "bonds_cut": {"Cu–Cu": 7, "Cu–H": 2}, "net_bonds_gained_by_the_rest": {"Cu–H": 1}, "its_ligands": "It had 1 of its 1 ligand already.", "atoms_tried": 4, "largest_move_of_the_rest_Å": 0.91}], "from_the_starting_surface": [{"leaves_as": "Cu(g)", "its_unpaired_electrons_in_r²SCAN+rVV10": 1, "energy_eV": {"r²SCAN+rVV10": 4.51, "RPBE": 3.31, "rev-vdW-DF2": 3.91}, "methods_on_the_sign": "they agree", "bonds_cut": {"Cu–Cu": 7}, "atoms_tried": 3, "largest_move_of_the_rest_Å": 0.06}]}, "the_modified_layer": {"about": "All in r²SCAN+rVV10, as means over each group. For the surface's own atoms, two numbers are the values before and after the modification. Bonds are judged by distance. A back bond joins two of the starting surface's atoms, other than H and terminal groups, and counts as broken once it's 25% longer or another atom has gone into it. ICOHP (more negative for a stronger covalent bond, and not a bond energy) and the bond order ICOBI come from our DFT code's own, still provisional projection, and compare only between bonds of the same elements. Bader's charges are left out where their basins are in doubt. Löwdin's depend on the projection, and show only trends.", "added_atoms": [{"atoms": "4 H, bonded to 3 Cu", "height_over_those_Å": 0.82, "Bader_charge_e": -0.3, "Löwdin_charge_e": -0.37, "H–Cu": {"length_Å": 1.725, "range_Å": [1.7, 1.78], "ICOHP_eV": -1.31, "ICOBI": 0.17}}, {"atoms": "4 H, bonded to 2 Cu", "height_over_those_Å": 1.07, "Bader_charge_e": -0.29, "Löwdin_charge_e": -0.36, "H–Cu": {"length_Å": 1.626, "ICOHP_eV": -1.83, "ICOBI": 0.26}}], "lowest_and_highest_added_atom_over_the_starting_top_Å": [0.5, 1.15], "mean_distance_to_the_nearest_like_added_atom_Å": {"H": 2.82}, "the_surface's_atoms": [{"atoms": "4 Cu, bonded to 1 H of the added atoms", "rise_Å": 0.01, "Bader_charge_e": [-0.01, 0.07], "change_of_Löwdin_charge_e": 0.1, "back_bonds_an_atom": {"before": 11.0, "kept": 11.0}, "kept_back_bonds": {"to": "Cu", "length_Å": [2.509, 2.53], "ICOHP_eV": [-0.84, -0.78], "ICOBI": [0.113, 0.105]}}, {"atoms": "8 Cu, bonded to 2 H of the added atoms", "rise_Å": 0.08, "Bader_charge_e": [0.0, 0.25], "change_of_Löwdin_charge_e": 0.31, "back_bonds_an_atom": {"before": 7.0, "kept": 7.0}, "kept_back_bonds": {"to": "Cu", "length_Å": [2.474, 2.519], "ICOHP_eV": [-0.93, -0.72], "ICOBI": [0.142, 0.109]}}], "broken_back_bonds_in_the_cell": 0}, "levels_eV": {"work_function_before_and_after": {"r²SCAN+rVV10": [4.54, 5.25], "RPBE": [4.3, 4.99], "rev-vdW-DF2": [4.73, 5.34]}, "its_change": {"r²SCAN+rVV10": 0.71, "RPBE": 0.69, "rev-vdW-DF2": 0.61}}, "other_structures": {"others_that_r²SCAN+rVV10_relaxed_to_within_0.01_to_0.2_eV_a_cell": 4, "some_with_other_sites_or_bonds (which needn't be the next lowest)": [{"r²SCAN+rVV10_energy_above_this_one_eV_a_cell": 0.03, "added_atoms": "5 H bonded to 3 Cu; 3 H bonded to 2 Cu. Broken bonds of the surface's own: 0."}, {"r²SCAN+rVV10_energy_above_this_one_eV_a_cell": 0.35, "added_atoms": "7 H bonded to 3 Cu; 1 H bonded to 2 Cu. Broken bonds of the surface's own: 6. New ones: 4."}, {"r²SCAN+rVV10_energy_above_this_one_eV_a_cell": 0.5, "added_atoms": "8 H bonded to 3 Cu. Broken bonds of the surface's own: 0."}]}, "structure": {"about": "Relaxed in r²SCAN+rVV10, in Cartesian Å, and without its 32 deepest atoms.", "cell": [[10.07, 0.0, 0.0], [0.0, 7.121, 0.0], [0.0, 0.0, 28.0]], "added": ["H 1.26 0.03 11.88", "H 1.26 3.59 11.88", "H 6.29 0.04 11.88", "H 6.29 3.60 11.88", "H 3.78 6.06 11.22", "H 8.81 6.06 11.22", "H 3.78 2.50 11.22", "H 8.81 2.50 11.22"], "others": ["Cu 5.07 3.52 10.81", "Cu 0.04 3.52 10.81", "Cu 5.07 7.08 10.81", "Cu 0.04 7.08 10.81", "Cu 2.48 3.52 10.81", "Cu 7.52 3.52 10.81", "Cu 7.52 7.08 10.81", "Cu 2.48 7.08 10.81", "Cu 8.81 1.78 9.60", "Cu 3.78 1.78 9.60", "Cu 8.81 5.34 9.60", "Cu 3.78 5.34 9.60", "Cu 1.26 1.73 9.51", "Cu 6.29 1.73 9.51", "Cu 1.26 5.29 9.51", "Cu 6.29 5.29 9.51", "Cu 10.06 3.56 8.28", "Cu 2.52 3.56 8.28", "Cu 5.03 3.56 8.28", "Cu 7.56 3.56 8.28", "Cu 7.56 7.12 8.28", "Cu 10.06 7.12 8.28", "Cu 2.52 7.12 8.28", "Cu 5.03 7.12 8.28", "Cu 8.81 5.33 7.04", "Cu 3.78 5.33 7.04", "Cu 8.81 1.77 7.04", "Cu 3.78 1.77 7.04", "Cu 1.26 1.79 7.03", "Cu 6.29 1.79 7.03", "Cu 1.26 5.35 7.03", "Cu 6.29 5.35 7.03"]}, "run_times": ["r²SCAN+rVV10 relaxation of the starting surface in our DFT code, with other functionals' single points (64 atoms): 1,625 s on 16 vCPUs (AMD EPYC).", "r²SCAN+rVV10 relaxations of a gas in our DFT code, with other functionals' single points, 4 runs (1 to 2 atoms): 29 to 164 s each on 8 vCPUs (AMD EPYC).", "relaxations with the treatment undone, on the learned potential PET-MAD-S (1.6): 94 s on 32 vCPUs (Intel Xeon).", "r²SCAN+rVV10 relaxations of the surfaces that products leave behind, in our DFT code, with other functionals' single points, 2 runs (63 to 70 atoms): 877 to 2,875 s each on 32 vCPUs (AMD EPYC, Intel Xeon).", "basin hopping on the learned potentials PET-MAD-XS and PET-MAD-S (1.6), 2 runs (72 atoms): 854 to 960 s each on 16 vCPUs (AMD EPYC, Intel Xeon).", "r²SCAN+rVV10 relaxations of a coverage's candidates in our DFT code, with other functionals' single points, 2 runs (72 atoms): 1,409 to 2,589 s each on 32 vCPUs (AMD EPYC, AMD EPYC 9755).", "relaxations with a learned potential, and not DFT, 2 runs (72 atoms): 1 s each on one shared H100."]}